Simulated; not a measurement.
{"formula": "Pt2Si", "space_group": "I4/mmm", "property": "electron–phonon coupling and superconductivity", "method": {"name": "Harmonic phonons and their coupling to the electrons by linear response in r²SCAN, without spin–orbit coupling, and then the isotropic Eliashberg equations, with an assumed μ* of 0.13, the conventional value (arXiv:cond-mat/9604124), which we take at the phonons' root mean square energy", "program": "dft", "known_error": "In our tests on 39 superconductors it gave 0.3 to 5.5 times the measured transition temperature, and typically 1.3 times, on 20 its λ was typically 1.5 times the value inferred from experiment, and a few metals that hardly superconduct, or don't, got transitions of up to 12 K."}, "notes": ["The mesh of phonons stands for a supercell 12 Å wide. The electrons' smearing of 0.4 eV, with which the phonons were calculated, can hide a weak charge-density wave.", "The anisotropic transition temperature is from equations that let the gap vary over the Fermi surface, and follow the density of states away from the Fermi level.", "Spin–orbit coupling is left out, which may matter with Pt.", "A transition temperature of zero means that none was found down to 0.1 K."], "caution": "Some of these results are doubtful; see the notes after them.", "values": {"electron_phonon_coupling_lambda": 0.26, "lambda_by_the_element_that_moves": {"Pt": 0.21, "Si": 0.05}, "three_lowest_branches_share_of_lambda_percent": 72, "most_strongly_coupled_share_of_the_zone_that_gives_half_of_lambda_percent": 33, "superconducting_temperature_K": 0.0, "superconducting_temperature_at_other_mu_star_K": {"0.10": 0, "0.16": 0}, "superconducting_temperature_anisotropic_K": 0.26, "sommerfeld_coefficient_with_phonon_enhancement_mJ_per_K2_per_mol_of_formula_units": 2.1, "states_of_both_spins_at_fermi_level_per_eV_per_atom": 0.24, "plasma_energy_eV": 7.4, "root_mean_square_fermi_speed_1e6_m_per_s": 1.17, "coupling_weighted_logarithmic_mean_phonon_energy_meV": 12, "coupling_weighted_root_mean_square_phonon_energy_meV": 21, "lambda_times_mean_square_phonon_energy_meV2": 110, "phonon_energy_below_which_half_of_lambda_lies_meV": 9.6, "highest_phonon_energy_meV": 54}, "structure": {"cell": {"a": 3.945, "c": 5.952}, "sites": [["Pt", "4d", 0, 0.5, 0.25], ["Si", "2a", 0, 0, 0]], "relaxed_in": "r²SCAN", "starting_structure": "a measured one from the Crystallography Open Database"}, "ground_state": {"method": "r²SCAN", "program": "dft", "energy_above_hull_meV_per_atom": 0, "magnetic_order": "none"}, "notes_on_the_results": {"notes": ["With an eighth of the points on the mesh for the Fermi surface, λ comes out within 1%. The full mesh's density of states is within 3% of the converged one. The phonons' own mesh wasn't refined. The phonons were calculated directly at none of the wavevectors that would double the primitive cell, so an instability there could be missed."]}, "run_times": {"this_property": ["r²SCAN single point (3 atoms, 200 k-points): 3 s on 4 vCPUs (AMD EPYC).", "r²SCAN relaxation (3 atoms, 800 k-points, 5 steps): 7 s on 4 vCPUs (AMD EPYC).", "r²SCAN relaxation (3 atoms, 17×17×17 k-mesh, 5 steps): 8 s on 16 vCPUs (AMD EPYC).", "r²SCAN DFPT electron–phonon coupling with its ground state, Boltzmann resistivity and Eliashberg equations (3 atoms, 9×9×9 k-mesh, 3×3×3 q-mesh, 26×26×26 fine k- and q-mesh): 10 min on 16 vCPUs (AMD EPYC).", "Together these used 2.7 vCPU-hours."]}}